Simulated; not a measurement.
{"formula": "Bi2MnTe4", "space_group": "R-3m", "property": "the optical frequencies, with the atoms that move in each", "method": {"name": "lattice dynamics at Γ, starting from the crystal as relaxed in revPBE", "program": "our DFT code", "run_in": "revPBE", "as_run": ["Our DFT code calculated the vibrations at Γ by perturbation theory in revPBE, for the relaxed crystal, in its magnetic order and averaged over that order's domains."], "in_general": "The harmonic frequencies at the zone centre of the primitive cell are calculated in the ground state's own method and magnetic order, for a metal or an insulator. They leave out the longitudinal shift, anharmonicity and the rest of the zone, so they can't show that a crystal is stable. Against 15 or more crystals' measurements, r²SCAN's and HSE06's highest frequency was typically 2 or 3% off, more if soft. Our DFT code gives the force constants, or VASP the forces on displaced atoms, from which our own scripts take them. The scripts impose the crystal's symmetry and the acoustic sum rule, and find the modes."}, "notes": ["Our DFT code calculated the vibrations at Γ by perturbation theory in revPBE, for the relaxed crystal, in its magnetic order and averaged over that order's domains."], "caution": "Some of these results are doubtful; see the notes after them.", "structure": {"cell": {"a": 4.384, "c": 52.08}, "sites": [["Bi", "6c", 0, 0, 0.4048], ["Mn", "3a", 0, 0, 0], ["Te", "6c", 0, 0, 0.1048], ["Te", "6c", 0, 0, 0.3038]], "relaxed_in": "revPBE", "starting_structure": "a measured one from the Crystallography Open Database"}, "values": {"lowest_optical_vibration_at_Γ_in_cm⁻¹": 23, "highest_vibration_at_Γ_without_the_longitudinal_shift_in_cm⁻¹": 144}, "notes_on_the_results": {"notes": ["Optical vibrations at Γ in cm⁻¹, each with the element that has the largest share of its kinetic energy: 23 (×2, 60% Bi), 37 (53% Bi), 50 (×2, 56% Te), 59 (×2, 78% Te), 81 (78% Te), 86 (×2, 50% Te), 100 (×2, 82% Te), 107 (99% Te), 114 (×2, 49% Mn), 135 (52% Mn), 143 (54% Te), 144 (37% Te). In a polar crystal these are the transverse frequencies.", "Each element's frequency in cm⁻¹, if one of its atoms moved in every primitive cell, all in step, with the other atoms held, as a root mean square over sites and directions: Bi 73, Mn 108 and Te 84. The root mean square of all the frequencies at Γ, with the three acoustic ones as zero, is 85 cm⁻¹."], "on_the_method": {"caveats": ["Its layers, chains or molecules are all but unbound in this functional, so its volume probably depends on where the relaxation stopped."]}}, "run_times": {"this_calculation": ["Our DFT code, revPBE DFPT Γ-point phonons with their ground state, 2 runs (14 atoms, spin-polarised): 46 min (49 k-points) and 3.5 h (192 k-points) on 16 vCPUs (AMD EPYC)."]}}